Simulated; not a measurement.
{"formula": "Y2TiRh4P3", "space_group": "P-4m2", "property": "relaxed structure and formation energy", "method": {"name": "r²SCAN", "program": "dft", "known_error": "On compounds other than oxides and halides in our tests, it missed measured formation enthalpies by 0.06 eV per atom and volumes by 1.6% on average. Its competing phases and elements may have used any of our builds. Put on one zero, their energies agreed within 0.13 meV per atom in nine of ten, but about one magnetic run in fifty ended in another state."}, "notes": ["A learned potential took the relaxation's first steps, and DFT finished it. No distortion of lower symmetry was looked for, except any that an order of spins or orbitals brings, so the crystal may be unstable against one.", "The hull is built from a list of measured and predicted phases of these elements, in the same method. Most of those were relaxed by a learned potential and then loosely by DFT, which in a few left the potential's cell as it was.", "In our tests the cohesive energies of 22 transition metals missed by 0.4 eV per atom on average, and a compound carries its elements' errors in proportion.", "The states at the Fermi level are averaged over about 0.1 eV.", "A label such as Rh1 counts that element's sites, in the structure's order.", "Our list of phases has no other structure of this formula, so none was compared."], "values": {"formation_energy_eV_per_atom": -1.21, "energy_above_hull_meV_per_atom": 59, "cohesive_energy_eV_per_atom": 5.69, "band_gap_eV": 0.0, "states_at_fermi_level_per_eV_per_atom": 0.51, "unenhanced_sommerfeld_coefficient_mJ_per_K2_per_mol_of_atoms": 1.2, "density_g_per_cm3": 7.46, "volume_Å3_per_atom": 16.26, "magnetic_order": "none", "dimensions_of_bonding": 3, "is_polar": false, "nearest_neighbours_Å": {"Rh–P": 2.32, "Ti–Rh": 2.47, "Y–P": 2.96}, "neighbours": {"Y": "6 P (4 at 2.96 and 2 at 3.43 Å), 8 Rh (4 at 3.09 and 4 at 3.12 Å) and 2 Ti at 3.43 Å [YP₆ trigonal prism; 1 more P at 3.85 Å]", "Ti": "4 Rh at 2.47 Å, 4 P at 2.79 Å and 4 Y at 3.43 Å", "Rh1 and Rh2": "4 P at 2.43 Å, 4 Rh at 2.79 Å and 4 Y at 3.12 Å [RhP₄ tetrahedron]", "Rh3": "3 P (1 at 2.32 and 2 at 2.47 Å), 2 Ti at 2.47 Å and 4 Y at 3.09 Å", "P1": "4 Rh at 2.47 Å, 4 Ti at 2.79 Å and 4 Y at 3.43 Å [distorted PRh₄Ti₄Y₄ cuboctahedron]", "P2": "5 Rh (1 at 2.32 and 4 at 2.43 Å) and 4 Y at 2.96 Å"}, "shortest_distances_of_other_pairs_Å": {"Y–Y": 3.94, "Ti–Ti": 3.94}, "lowest_mixture_of_other_formulas": [{"formula": "YRh3P2", "space_group": "Pmmn", "share_of_atoms": 0.491, "formation_energy_eV_per_atom": -1.174, "structure_is_by_analogy": true}, {"formula": "YP", "space_group": "Fm-3m", "share_of_atoms": 0.236, "formation_energy_eV_per_atom": -1.872, "structure_is_from": "the Materials Project"}, {"formula": "Ti3Rh5", "space_group": "Pbam", "share_of_atoms": 0.218, "formation_energy_eV_per_atom": -0.838, "structure_is_from": "the Materials Project"}, {"formula": "TiRhP", "space_group": "Pnma", "share_of_atoms": 0.054, "formation_energy_eV_per_atom": -1.25, "structure_is_by_analogy": true}], "energy_above_that_mixture_meV_per_atom": 59}, "structure": {"cell": {"a": 3.943, "c": 10.462}, "sites": [["Y", "2g", 0, 0.5, 0.2685], ["Ti", "1a", 0, 0, 0], ["Rh", "1c", 0.5, 0.5, 0.5], ["Rh", "1d", 0, 0, 0.5], ["Rh", "2g", 0, 0.5, 0.8584], ["P", "1b", 0.5, 0.5, 0], ["P", "2g", 0, 0.5, 0.6363]], "relaxed_in": "r²SCAN", "before_relaxation": {"source": "a calculated one from the Alexandria database", "space_group": "P-4m2", "cell": {"a": 3.96, "c": 10.544}, "sites": [["Y", "2g", 0, 0.5, 0.2691], ["Ti", "1a", 0, 0, 0], ["Rh", "1c", 0.5, 0.5, 0.5], ["Rh", "1d", 0, 0, 0.5], ["Rh", "2g", 0, 0.5, 0.8581], ["P", "1b", 0.5, 0.5, 0], ["P", "2g", 0, 0.5, 0.6365]]}}, "notes_on_the_results": {"notes": ["Through its 6 P, Y shares faces with 2 Y, edges with 2 Y, 2 Ti and 9 Rh, and corners with 8 Y (Y–P–Y 132 to 141°), 4 Ti and 10 Rh. Through its 4 P, Ti shares edges with 4 Y, 4 Ti and 4 Rh, and corners with 8 Y, 4 Ti (Ti–P–Ti 180°) and 8 Rh. Through their 4 P, Rh1 and Rh2 each share edges with 4 Y and 4 Rh, and corners with 8 Y and 8 Rh (Rh–P–Rh 108 to 126°). Through its 3 P, Rh3 shares edges with 5 Y and 2 Ti, and corners with 2 Y, 4 Ti and 10 Rh (Rh–P–Rh 106 to 126°).", "The formation energy is relative to hcp Y (ferromagnetic in r²SCAN, unlike the real metal; the moments lower that metal by about 40 meV per Y atom), ω-Ti (lower in r²SCAN than its usual form), fcc Rh and black P (measured enthalpies usually start from red P or else from white P, which lies higher).", "No lower state came from starting with parallel or opposed spins."]}, "run_times": {"relaxation_and_ground_state": ["The learned potential PET-MAD, first guess at the structure, which DFT may not use (10 atoms): 10 s on 4 vCPUs (AMD EPYC).", "r²SCAN single point, 10 runs: from 9 s (10 atoms, 200 k-points, light settings) to 40 s (20 atoms, 98 k-points, spin-polarised, light settings) on 4 vCPUs, summing to 3.4 min.", "r²SCAN single point (20 atoms, 128 k-points, spin-polarised, light settings): 25 s on 16 vCPUs (AMD EPYC).", "r²SCAN relaxation (10 atoms, 256 k-points, 5 steps): 11 s on 16 vCPUs (AMD EPYC).", "r²SCAN single point with band energies (10 atoms, 294 k-points, bands at 149 k-points): 12 s on 16 vCPUs (AMD EPYC).", "Together these used 27 vCPU-minutes."]}}